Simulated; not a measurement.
{"formula": "Zr5Co2Ir", "space_group": "I4/mcm", "property": "optical response and colour of a metal", "method": {"name": "r²SCAN", "program": "dft", "known_error": "In our tests on 21 metals, its reflectance near 633 nm missed the measured one by 4 percentage points in the median, but by 19 to 28 in copper, TiN and AuAl₂, and in an earlier test by 38 in VN."}, "notes": ["The spectrum is that of independent particles, without local fields or spin–orbit coupling. The free electrons' damping isn't calculated, but taken as 0.1 eV. The transitions between bands are smeared by 0.1 eV, and their lifetimes, which would smooth peaks and dips, are left out.", "A reflectance is a flat surface's at normal incidence, and the colour is that of its mirror reflection in daylight. They and ε are means over polarisations. The film is free-standing and has that mean ε, and the sunlight is AM1.5G. The sphere is far smaller than the wavelength, and a value for a range is a mean over photon energy.", "The lowest plasmon is taken as the first energy at which ε₁ rises through zero with an ε₂ under 2, or under 5 if that zero is sharp. The strongest peak of energy loss can lie far higher. Over 8 eV ε₁ often grazes zero, so the plasmon can be many eV wide, and another zero could have counted. Its energy hasn't been tested against measurement.", "The remaining notes are on the crystal's structure and ground state.", "r²SCAN puts the magnetic metals Cr, Fe and Co too low in energy beside many of their compounds, so one that has been made can seem unstable, most of all where that element is among its competing phases."], "structure": {"cell": {"a": 6.596, "c": 13.544}, "sites": [["Zr", "4c", 0, 0, 0], ["Zr", "16l", 0.1697, 0.6697, 0.1453], ["Co", "8h", 0.3705, 0.8705, 0], ["Ir", "4a", 0, 0, 0.25]], "relaxed_in": "r²SCAN", "starting_structure": "a calculated one from the Alexandria database"}, "values": {"unscreened_plasma_energy_of_free_electrons_eV": 2.48, "least_unscreened_plasma_energy_over_polarisations_eV": 2.39, "polarisation_of_plasmon_and_onset": "none, as they are those of the mean ε", "lowest_plasmon_eV": 16.65, "interband_onset_eV": null, "reflectance_percent": {"450 nm": 54, "550 nm": 56, "633 nm": 59, "650 nm": 59}, "permittivity_at_633_nm": {"ε1": -3.0, "ε2": 26}, "interband_ε2": {"0.5 eV": 86, "0.75 eV": 67, "1 eV": 50, "1.25 eV": 41, "1.5 eV": 32, "2 eV": 25, "3 eV": 18, "5 eV": 10}, "plasmonic_quality_−ε1/ε2_at_633_nm": 0.11, "colour_CIELAB": {"L*": 80, "a*": 1, "b*": 3, "C*": 3}, "sunlight_absorbed_by_an_opaque_piece_percent": 38, "daylight_through_a_10_nm_film_percent": 20, "width_of_hyperbolic_range_eV": 0.0, "absorption_of_a_small_sphere_in_water_um2_per_um3": {"400 to 700 nm": 13, "700 to 1350 nm": 4.1}, "mean_interband_ε2_from_800_to_2500_nm": 52}, "ground_state": {"method": "r²SCAN", "program": "dft", "energy_above_hull_meV_per_atom": 66, "magnetic_order": "none"}, "notes_on_the_results": {"notes": ["The free electrons' plasma energy is 2.48 eV (2.4 across c and 2.6 along c). With the transitions between bands, the lowest plasmon lies at 16.65 eV, where the mean ε₁ rises through zero and ε₂, with the free electrons' part, is 0.79.", "The mean ε₂ of the transitions between bands is already over 1 at 0.3 eV, the lowest energy that is looked at, so no onset is given. A clear window, in which it stays under 1 just above the plasmon, is looked for only where the plasmon lies under 5 eV.", "At 633 nm, by axis, ε is −5.0 + 29i across c and 1.1 + 20i along c. Depending on the polarisation, it reflects 63% across c and 53% along c, a contrast of 10 points.", "The absorption of a small sphere of it in water has no strong, clear peak between 0.5 and 5 eV, but rises to 52 μm² per μm³ by 5 eV. The sphere's plasmon needs ε₁ near −3.5 and a small ε₂.", "From 2.19 eV to 2.95 eV, ε₁ is negative for one polarisation and positive for another, and that is the widest of several such stretches. But to count as hyperbolic it has to be larger in size than ε₂ in both, and no such range is 0.05 eV wide. Within that stretch it comes nearest at 2.77 eV, where ε is −2.9 + 19i across c and 2.8 + 18i along c."]}, "run_times": {"this_property": ["r²SCAN single point with independent-particle optics (16 atoms, 200 k-points, 100-point k-mesh for the optics, 279 bands, k·p interpolation between the k-points): 2.3 min on 4 vCPUs (AMD EPYC)."]}}